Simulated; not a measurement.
{"formula": "Y2SiO4(CO3)", "space_group": "P-1", "property": "lattice thermal conductivity", "of": {"temperature_K": 600}, "method": {"name": "the phonons' Boltzmann equation with three-phonon, four-phonon and isotope scattering, and wave-like tunnelling between branches, on forces from r²SCAN", "program": "The DFT code, phono3py 4.13 and FourPhonon 1.3, with our own scripts for the force constants", "known_error": "In our test of r²SCAN near 300 K on 44 crystals that are bonded in three dimensions, it lay typically 13% above single crystals' measured values and 50% above polycrystals', and one in ten was off by a factor of 2."}, "notes": ["The conductivity is a mean over directions, for the perfect lattice as it is at 0 K, whether or not that survives to this temperature.", "The force constants were fitted to the forces in 142 randomly displaced supercells, with Born charges found by perturbation theory with r²SCAN.", "The strongest bonds set the cubic forces' share, which says little of a loosely held atom.", "The carriers' medians are weighted by the heat that each mode carries, and that of the free path needn't be the product of the other two. These medians follow whichever modes still carry the heat, so more scattering can raise them.", "Branches are counted from the lowest at each wavevector.", "The phonons' mesh has 343 wavevectors, and a listed mode's share of the heat is that of all its equivalent wavevectors together. The modes nearest Γ also stand for the longer waves that the mesh misses, so their shares, and those of the lowest frequencies, depend on the mesh.", "Tunnelling between branches is in the conductivity, and is left out of the shares of the heat and of the medians.", "The grains' walls are taken to scatter every phonon. The values by axis within one grain have the bulk crystal's tunnelling.", "An element's sites are numbered in the order in which the structure lists them.", "Wavevectors q are in the reciprocal axes of the conventional cell.", "The remaining notes are on the crystal's structure and ground state.", "The gap in r²SCAN is typically 20 to 30% too narrow, by our tests."], "values": {"conductivity_W_per_m_K": 2.5, "conductivity_by_axis_W_per_m_K": {"a": 2.8, "b": 2.5, "c": 2.2}, "principal_conductivities_W_per_m_K": [2.2, 2.5, 2.9], "isotopically_pure_conductivity_W_per_m_K": 2.5, "conductivity_in_100_nm_grains_W_per_m_K": 2.2, "conductivity_by_axis_within_one_100_nm_grain_W_per_m_K": {"a": 2.4, "b": 2.1, "c": 1.9}, "frequency_below_which_heat_is_carried_in_100_nm_grains_cm-1": {"50%": 80, "90%": 270}, "percent_of_heat_by_the_lowest_three_branches_in_100_nm_grains": 63, "lattice_thermal_diffusivity_mm2_per_s": 0.81, "isochoric_heat_capacity_MJ_per_m3_K": 3.12, "heat_carriers": {"median_free_path_nm": 10, "median_speed_km_per_s": 3.4, "median_lifetime_ps": 2.9, "percent_of_heat_capacity_that_carries_half_the_heat": 0.67}, "frequency_below_which_heat_is_carried_cm-1": {"50%": 70, "90%": 242}, "percent_of_heat_by_frequency_cm-1": {"0 to 50": 27, "50 to 100": 41, "100 to 150": 13, "150 to 200": 6, "200 to 250": 3, "250 to 300": 3, "300 to 350": 1, "350 to 400": 1, "over 400": 5}, "percent_of_heat_by_branch": {"1": 26, "2": 27, "3": 17, "4": 4, "5": 4, "6": 2, "7 to 66": 21}, "modes_that_carry_the_most_heat": [{"branch": 2, "at": "q = (0, 1/7, 0)", "equivalent_wavevectors": 2, "frequency_cm-1": 26, "speed_km_per_s": 3.8, "lifetime_ps": 27, "percent_of_heat": 3.2}, {"branch": 3, "at": "q = (0, 1/7, 0)", "equivalent_wavevectors": 2, "frequency_cm-1": 54, "speed_km_per_s": 7.1, "lifetime_ps": 6.3, "percent_of_heat": 2.7}, {"branch": 1, "at": "q = (1/7, 0, 0)", "equivalent_wavevectors": 2, "frequency_cm-1": 30, "speed_km_per_s": 3.6, "lifetime_ps": 22, "percent_of_heat": 2.6}, {"branch": 3, "at": "q = (1/7, 0, −1/7)", "equivalent_wavevectors": 2, "frequency_cm-1": 62, "speed_km_per_s": 6.5, "lifetime_ps": 6.0, "percent_of_heat": 2.3}, {"branch": 2, "at": "q = (0, 0, 1/7)", "equivalent_wavevectors": 2, "frequency_cm-1": 35, "speed_km_per_s": 4.2, "lifetime_ps": 14, "percent_of_heat": 2.1}, {"branch": 3, "at": "q = (0, 0, 1/7)", "equivalent_wavevectors": 2, "frequency_cm-1": 59, "speed_km_per_s": 6.9, "lifetime_ps": 4.9, "percent_of_heat": 2.1}, {"branch": 1, "at": "q = (0, 1/7, 0)", "equivalent_wavevectors": 2, "frequency_cm-1": 23, "speed_km_per_s": 3.4, "lifetime_ps": 19, "percent_of_heat": 1.8}, {"branch": 2, "at": "q = (1/7, 0, 0)", "equivalent_wavevectors": 2, "frequency_cm-1": 35, "speed_km_per_s": 4.2, "lifetime_ps": 11, "percent_of_heat": 1.8}], "heat_capacity_weighted_anharmonic_linewidth_percent_of_frequency": 3.2, "cubic_forces_at_classical_thermal_displacements_percent_of_harmonic": 18, "four_phonon_percent_of_heat_carrying_phonons_scattering": 14, "tunnelling_percent_of_conductivity": 22}, "structure": {"cell": {"a": 6.464, "b": 6.579, "c": 6.654, "alpha": 95.62, "beta": 116.35, "gamma": 92.57}, "sites": [["Y", "2i", 0.2437, 0.3317, 0.3113], ["Y", "2i", 0.2489, 0.0858, 0.7983], ["Si", "2i", 0.2365, 0.842, 0.2587], ["C", "2i", 0.3054, 0.5891, 0.7666], ["O", "2i", 0.0204, 0.2483, 0.9377], ["O", "2i", 0.1567, 0.7159, 0.75], ["O", "2i", 0.1679, 0.0161, 0.4114], ["O", "2i", 0.2348, 0.4031, 0.6653], ["O", "2i", 0.3727, 0.6679, 0.4072], ["O", "2i", 0.3862, 0.9667, 0.1591], ["O", "2i", 0.4774, 0.3538, 0.122]], "relaxed_in": "r²SCAN", "starting_structure": "a measured one from the Crystallography Open Database"}, "ground_state": {"method": "r²SCAN", "program": "dft", "energy_above_hull_meV_per_atom": 0, "magnetic_order": "none"}, "notes_on_the_results": {"notes": ["The direction of the lowest principal value lies 26° from c.", "The conductivity would be 15% higher without four-phonon scattering, and unchanged in the relaxation-time approximation.", "Our own correction for the longest sound waves, which phono3py's mesh samples poorly, gives 12% of the conductivity.", "Tunnelling isn't calculated again for the mean values without four-phonon scattering, with one isotope of each element and in grains, but is held at 0.56 W/(m K).", "By the fitted force constants, the lowest optical mode at Γ is 82 cm⁻¹, with 72% of its kinetic energy on Y (64% on Y1) and 23% on O; and the lowest mode of the waves that double the cell, at q = (0, 0, 1/2), is 57 cm⁻¹, with 64% of its kinetic energy on Y (56% on Y1) and 29% on O.", "A separate calculation of its harmonic spectrum, by frozen waves, found no imaginary mode at its own wavevectors."]}, "run_times": {"this_property": ["Drawing of randomly displaced supercells: 4 s on 4 vCPUs (Intel Xeon).", "r²SCAN single point, 118 runs: from 8 s (88 atoms, 4 k-points) to 22 s (110 atoms, 2×2×2 k-mesh) on 16 vCPUs (AMD EPYC), summing to 25 min.", "r²SCAN single point, 28 runs (66 atoms, 4 k-points): 13 to 20 s each on 4 vCPUs (AMD EPYC), summing to 7.6 min.", "r²SCAN DFPT permittivity and Born charges with their ground state (22 atoms, 48 k-points, further k-points of its own for the field's response): 15 s on 16 vCPUs (AMD EPYC).", "phono3py and FourPhonon, phonon Boltzmann transport with three-phonon scattering and randomly sampled four-phonon processes, after a fit of force constants to given forces (22 atoms, 343 three-phonon q-points): 24 min on 16 vCPUs (AMD EPYC).", "Together these used 14 vCPU-hours."]}}